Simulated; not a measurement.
{"formula": "Zr6Zn5Sn", "space_group": "Immm", "property": "orbital make-up of the electronic states", "method": {"name": "r²SCAN, with Löwdin's projections of the states", "program": "our DFT code", "known_error": "In our tests on 61 crystals, our DFT code and VASP agreed within 0.05 eV on a centre and 1 point on a share nine times in ten, but another choice of orbitals often changes a share by 10 to 60% of itself, and typically moves a centre by 0.1 eV, or by 0.3 for an early metal's d and 0.7 for a metal's p."}, "notes": ["Our DFT code projects the states on free atoms' orbitals, made orthogonal by Löwdin's method, and our own script averages over energy, so counts and shares are approximate.", "A shell's centre is the mean energy of the middle 80% of its filled states, over all its element's atoms, and its marks are the means around their 10% and 90% points. Its count includes its share of the bonds, so a formally empty shell has one too.", "In our tests against measurement (in arXiv:1505.05245 and arXiv:2007.11150), r²SCAN put the d states of Zn and Cd 1.6 to 3.2 eV too high.", "Energies are from the Fermi level, and states are counted down to −17 eV. A shell may have gaps between its marks, so its centre is a mean and needn't be a level. Weight in a distant band can pull a mark far out, and the centre too.", "Densities of states are of both spins, and are converged to about 5%, except beside narrow peaks and in dips. Those at the Fermi level are averaged over about 0.1 eV, so beside a steep edge they take in its tail.", "The rest of the states lies in shells that aren't named, such as most elements' outer s, or in no orbital, as between the atoms. Most metals' empty p shells aren't projected on, so their neighbours' counts and shares take in part of that weight.", "These states are calculated without spin–orbit coupling, which would split Sn 5p."], "structure": {"cell": {"a": 4.389, "b": 7.86, "c": 13.193}, "sites": [["Zr", "4g", 0, 0.236, 0], ["Zr", "8l", 0, 0.2562, 0.3317], ["Zn", "2b", 0, 0.5, 0.5], ["Zn", "4i", 0, 0, 0.1714], ["Zn", "4j", 0.5, 0, 0.3308], ["Sn", "2c", 0.5, 0.5, 0]], "relaxed_in": "r²SCAN", "starting_structure": "a calculated one from the Alexandria database"}, "values": {"filled_shells": {"Zr 4d": {"electrons_per_atom": 3.5, "centre_eV": -1.65, "lower_mark_eV": -4.9, "upper_mark_eV": -0.3}, "Zn 3d": {"electrons_per_atom": 9.9, "centre_eV": -7.22, "lower_mark_eV": -7.4, "upper_mark_eV": -7.0}, "Sn 5s": {"electrons_per_atom": 1.4, "centre_eV": -8.2, "lower_mark_eV": -9.1, "upper_mark_eV": -4.9}, "Sn 5p": {"electrons_per_atom": 3.3, "centre_eV": -3.0, "lower_mark_eV": -5.6, "upper_mark_eV": -1.1}}, "states_at_the_fermi_level_per_eV_per_atom": 0.71, "mean_states_per_eV_per_atom_in_ranges_from_the_fermi_level": {"−1.5 to 0 eV": 0.81, "−0.3 to 0 eV": 0.69, "0 to 0.3 eV": 0.68, "0 to 1.5 eV": 0.54}, "shares_at_the_fermi_level_percent": {"Zr 4d": 83, "Sn 5p": 3, "Zn 3d": 1, "the rest": 14}, "states_at_the_fermi_level_per_eV_per_atom_of_its_element": {"Zr 4d": 1.17, "Zn 3d": 0.012, "Sn 5s": 0.016, "Sn 5p": 0.24}}, "ground_state": {"method": "r²SCAN", "program": "our DFT code", "energy_above_hull_meV_per_atom": 76, "magnetic_order": "none"}, "notes_on_the_results": {"notes": ["Within 1.5 eV of the Fermi level the density of states, per eV and atom and averaged over about 0.1 eV, is highest (1.10) at −0.75 eV. It stays above half of that from −1.68 to +0.47 eV, which reaches beyond those 1.5 eV. Within 1.5 eV of the Fermi level it is lowest (0.42) at +1.10 eV."]}, "run_times": {"this_property": ["Our DFT code, r²SCAN single point with density of states, 2 runs (12 atoms, 16×16×16 k-mesh for the density of states, spin-polarised): 3.1 min (9×9×9 k-mesh) and 5.4 min (13×13×13 k-mesh) on 16 vCPUs (AMD EPYC)."]}}